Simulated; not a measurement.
{"formula": "SiOF2", "space_group": "Pbcm", "property": "refractive index and optical absorption", "method": {"name": "r²SCAN+rVV10 by independent particles, moved to HSE06's gap, without excitons, local fields, phonons or spin–orbit coupling", "program": "dft", "known_error": "In our tests on 54 crystals with direct gaps over 1.2 eV, it missed the refractive index measured below the gap by 3% on average, while Abbe numbers were about a quarter too high, and absorption near the edge was often only half the measured."}, "notes": ["Local fields would lower the index and the absorption most for light polarised perpendicular to its chains.", "The onsets share the error of HSE06's gap. In our tests on 19 crystals other than halides to which it gave over 6 eV, HSE06 missed the measured gap, mostly an edge of absorption, by 0.65 eV on average, and was usually too narrow.", "The remaining notes are on the crystal's structure and ground state.", "The gap of a halide in r²SCAN+rVV10 is typically 25 to 35% too narrow, by our tests."], "values": {"refractive_index_at_long_wavelengths": 1.4, "electronic_permittivity": 1.97, "refractive_index_at_589_nm": 1.41, "refractive_index_at_589_nm_by_polarisation": {"along a": 1.4, "along b": 1.41, "along c": 1.42}, "birefringence_at_long_wavelengths": 0.022, "birefringence_at_589_nm": 0.023, "abbe_number": 110, "onset_of_direct_absorption_at_1_per_μm_eV": 9.68, "onset_above_band_gap_eV": 1.11, "onset_of_direct_absorption_at_10_per_μm_eV": 10.55, "direct_absorption_at_589_nm_per_μm": 0, "efficiency_of_an_ideal_solar_cell_0.5_μm_thick_by_direct_absorption_percent": 0.0}, "structure": {"cell": {"a": 7.021, "b": 5.553, "c": 5.321}, "sites": [["Si", "4d", 0.2318, 0.1085, 0.25], ["O", "4c", 0.2895, 0.25, 0], ["F", "4d", 0.0097, 0.0616, 0.25], ["F", "4d", 0.3325, 0.8566, 0.25]], "relaxed_in": "r²SCAN+rVV10", "starting_structure": "a calculated one from the Open Quantum Materials Database"}, "ground_state": {"method": "r²SCAN+rVV10", "program": "dft", "energy_above_hull_meV_per_atom": 11, "magnetic_order": "none"}, "notes_on_the_results": {"notes": ["Every transition is moved up by 1.32 eV, which makes the least direct gap 8.57 eV, as in HSE06. That is also its band gap.", "The transition across r²SCAN+rVV10's least direct gap, at Γ, is forbidden or nearly so: its Kane energy 2|p|²/m is under 0.01 eV. The first transition at that point whose mean Kane energy is 1 eV or more lies 1.11 eV higher.", "Direct absorption that is under 1 per μm, but can still matter in a thick piece, begins at the least direct gap of 8.57 eV.", "Some polarisation reaches 1 per μm at 9.26 eV, and at 10.11 eV all of them do, a spread of 0.85 eV. By axis, it is first reached at 9.67 eV along a, 10.11 eV along b and 9.26 eV along c.", "Up to 16 eV, the mean ε₂, smoothed by 0.1 eV, has peaks of 2.0 at 12.9 eV and 2.1 at 13.8 eV.", "The remaining notes are on the crystal's structure and ground state.", "The crystal lies 11 meV per atom above another structure of this formula, one from our own calculations in space group P2_12_12_1."]}, "run_times": {"this_property": ["HSE06 single point with band energies (16 atoms, 36 k-points, bands at 3 k-points): 13 s on 16 vCPUs (AMD EPYC).", "r²SCAN+rVV10 single point with independent-particle optics (16 atoms, 72 k-points, 101 bands, k·p interpolation between the k-points): 42 s on 4 vCPUs (Intel Xeon).", "r²SCAN+rVV10 single point with independent-particle optics (16 atoms, 72 k-points, 1 k-point for the optics, 35 empty bands): 19 s on 4 vCPUs (Intel Xeon).", "Together these used 7.5 vCPU-minutes."]}}